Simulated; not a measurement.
{"formula": "Ca2RuO4", "space_group": "P2_1/c", "property": "a calculation that gave no result", "of": {"calculation": "the vibrations' shifts with pressure"}, "method": {"name": "the vibrations' shifts with pressure, for the crystal as relaxed in r²SCAN", "program": "dft"}, "notes": ["The remaining notes are on the crystal's structure and ground state.", "Without a U, r²SCAN can turn an insulating oxide or halide with moments into a metal.", "r²SCAN can give a metal moments that are too large, or that the real one lacks, and can choose the wrong order."], "caution": "Some of these results are doubtful; see the notes after them.", "structure": {"cell": {"a": 6.587, "b": 5.392, "c": 5.359, "beta": 112.57}, "sites": [["Ca", "4e", 0.3018, 0.0145, 0.6794], ["Ru", "2a", 0, 0, 0], ["O", "4e", 0.04, 0.6962, 0.8229], ["O", "4e", 0.3313, 0.0541, 0.1442]], "relaxed_in": "r²SCAN", "starting_structure": "a calculated one from the Materials Project"}, "ground_state": {"method": "r²SCAN", "program": "dft", "energy_above_hull_meV_per_atom": 24, "magnetic_order": "ferromagnetic"}, "notes_on_the_results": {"notes": ["No shifts with pressure are given, since the cell's shape doesn't follow smoothly.", "The remaining notes are on the crystal's structure and ground state.", "The crystal's relaxation began in space group Cmce with 14 atoms in the primitive cell, and didn't keep that symmetry.", "The gap depends on the magnetic order: on the k-points of the final runs in r²SCAN, an order with opposed spins at +6.4 meV per Ru has a gap of about 0.6 eV, where the given order has none.", "The ground state leaves out spin–orbit coupling, which is strong on Ru, and can change or remove the moments, and with them the order and any gap."]}, "run_times": {"this_calculation": ["r²SCAN relaxation in a fixed cell, 11 runs (56 atoms, 144 k-points, spin-polarised): from 7.8 min (3 steps) to 15 min (5 steps) on 16 vCPUs (AMD EPYC), summing to 2.1 h."]}}